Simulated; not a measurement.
{"property": "XPS core-level shifts at a defect", "host": "zinc-blende GaAs", "formula": "GaAs", "space_group": "F-43m", "defect": "N on a site of As next to a vacancy of As", "symbol": "N_As–v_As(+1)", "charge": 1, "series": ["Core-level shifts of N in zinc-blende GaAs", "Core-level shifts of the host's atoms around a guest on a site of As next to a vacancy of As in zinc-blende GaAs"], "method": "Every value is calculated by DFT, and not measured, in the plane-wave PAW program VASP 6.6.1. The cell has 216 sites, on a lattice from r²SCAN in our DFT code, with one mean-value k-point, a cutoff of 410 eV, a finer grid for the density than usual and the PAW files As_GW, Ga_GW and N. The Ga that gets a hole has Ga_d_GW instead, whose d shell is in the valence, both with the hole and without, but not in the relaxation or the table of atoms. The start is the lowest state of this charge in an earlier search of many sites, shapes and spins, in r²SCAN and HSE06. Its relaxation is in the meta-GGA r²SCAN, as a closed shell. That state's bonds, charges and core levels are used to choose at most three atoms, within 5.5 Å of the defect. On that structure, r²SCAN, the screened hybrid HSE06 and the GGA PBEsol give each one's binding energy as the difference of two total energies (ΔSCF), without and with a whole core hole. Its electron leaves the cell, the valence electrons relax, and the atoms and the other core electrons are held. The hole has no spin, and there is no spin–orbit coupling. Such an energy holds a constant of the PAW file, so only its shift is given, from a reference in the same supercell. Our own code aligns each cell with the perfect one by its far atoms' core levels, and takes out the potential of a charged defect's images, as Kumagai and Oba's point charges (Phys. Rev. B 89, 195205) in the crystal's calculated static permittivity. Bader charges are from critic2, with the smooth valence density summed in the whole density's basins, so they can differ from all-electron ones. The warm-ups start from neutral atoms' density, which in a charged cell draws a harmless warning from VASP's mixer (BRMIX).", "definitions": "A positive shift is to a higher binding energy. It's that between two peaks of one sample, with one Fermi level, in the limit of few defects. A defect that moves the Fermi level also moves all the peaks together, which isn't counted. A charged defect's own potential is counted, with no screening by free carriers or by a nearby defect of the other sign. The initial-state part is from the Kohn–Sham core level in the ground state, and the screening part is the rest, which is negative where the electrons screen the hole better than at the reference. The final state is the one that an SCF with a closed shell reached, and there are no satellites, widths or intensities. Few atoms lie beside a dilute defect, so a shift doesn't show that its peak could be seen. A small v is a vacancy.", "lab_check": "This method missed its lab check, whose mark was a mean miss of 25%. On 36 shifts of a host's atom with one or two known bonds changed, r²SCAN's mean miss was 0.63 eV, or 56% of the measured shifts' mean size (59% in HSE06 and 52% in PBEsol). Of the 34 that were measured at 0.3 eV or more, it gave 33 the right sign and 1 almost no shift, but it gave the smaller shift of Si–H in silicon the wrong sign. All are lines of O, C, Si, Ge or As, so no metal's line was checked, and none was measured at a lone defect in a bulk crystal. They are of the same bond at a surface, at an interface or in a film, where its strain, screening and charge differ. Our shift was too large in 13 of the 14 where our defect was charged (mostly O–H), and too small in 15 of the 22 where it was neutral. On 6 shifts between two forms of a guest, mostly in heavily doped or implanted samples, r²SCAN's mean miss was 2.55 eV (89%), with every sign right. Most of that miss is from two shifts in SiO₂ between forms of opposite charge, which it made about 2.5 times too large.", "known_error": "In our tests in r²SCAN, a cell about twice as large moved 35 shifts at 16 charged defects by a mean 0.02 eV (1.5% of their mean size) and at most 0.08, and 12 shifts at 6 neutral ones by a mean 0.04 eV (6%) and at most 0.15, at a deep defect in silicon. A cutoff of 600 eV with harder PAW files for the light elements moved 20 shifts by a mean 0.01 eV (0.7%). Like atoms' core levels in the perfect cells differ by up to 0.04 eV, and mostly by under 0.01, so a shift of under 0.1 eV means little. Searching 61 defects again, with three times the random moves, found a lower state at 7 of their 183 stable charges (4%).", "notes": ["With one k-point, atoms that should be alike beside a deep defect in silicon can differ in their places and shifts, and the most shifted of them is the one given. This host's narrow gap probably gives it the same error.", "This PAW file for As freezes the shallow 3d shell that holds the hole, which can put its shifts off, above all beside O or F. "], "lines": [{"line": "N 1s", "atom": "N1", "which": "the defect's own N", "neighbours_in_r²SCAN": "4 Ga at 1.97 to 2.11 Å", "Bader_charge_in_r²SCAN_e": -1.34, "against": "the line of N_As(0) in the same crystal", "shift_eV": {"r²SCAN": 0.35, "HSE06": 0.37, "PBEsol": 0.31}, "agreement_between_methods": "The three methods agree on the sign. They span 0.06 eV, or 17% of their mean size.", "parts_in_r²SCAN_eV": {"initial_state": 0.36, "screening": -0.01}, "alignment_and_images_included_in_r²SCAN_eV": 0.12, "reference_sites_in_r²SCAN": [{"neighbours": "4 Ga at 2.07 Å", "Bader_charge_e": -1.34}]}, {"line": "Ga 2p", "atom": "Ga2", "which": "the Ga whose bonds the defect changes most, or one of several such, which is on or near a site of its own, 2.0 Å from the nearest part of the defect", "neighbours_in_r²SCAN": "1 N at 1.97 Å and 2 As at 2.45 Å", "Bader_charge_in_r²SCAN_e": 0.86, "against": "the line of Ga in the perfect crystal", "note": "With the hole the lowest empty level lies only 0.16 eV in PBEsol above the highest filled one, at this k-point. So some charge may have fallen towards that hole, or another final state may lie close by, and this shift is less sure.", "shift_eV": {"r²SCAN": 1.05, "HSE06": 1.15, "PBEsol": 0.93}, "agreement_between_methods": "The three methods agree on the sign. They span 0.22 eV, or 21% of their mean size.", "parts_in_r²SCAN_eV": {"initial_state": 0.97, "screening": 0.08}, "alignment_and_images_included_in_r²SCAN_eV": 0.09, "reference_sites_in_r²SCAN": [{"neighbours": "4 As at 2.45 Å", "Bader_charge_e": 0.67}]}, {"line": "As 3d", "atom": "As17", "which": "of the As at and around the defect, the one with the largest initial-state shift, which is on or near a site of its own, 3.9 Å from the nearest part of the defect", "neighbours_in_r²SCAN": "4 Ga at 2.45 to 2.51 Å", "Bader_charge_in_r²SCAN_e": -0.66, "against": "the line of As in the perfect crystal", "shift_eV": {"r²SCAN": 0.4, "HSE06": 0.41, "PBEsol": 0.36}, "agreement_between_methods": "The three methods agree on the sign. They span 0.05 eV, or 13% of their mean size.", "parts_in_r²SCAN_eV": {"initial_state": 0.43, "screening": -0.03}, "alignment_and_images_included_in_r²SCAN_eV": 0.08, "reference_sites_in_r²SCAN": [{"neighbours": "4 Ga at 2.45 Å", "Bader_charge_e": -0.67}]}], "structure_in_r²SCAN": {"shape": "One N lies on a 4-fold site of As, with 4 Ga at 1.97 to 2.11 Å. A 4-fold site of As is empty, 4.11 Å from the N.", "largest_force_eV_per_Å": 0.03, "triplet_above_the_closed_shell_at_this_structure_and_k_point_eV": 1.25, "references": {"N_As(0)": "One N lies on a 4-fold site of As, with 4 Ga at 2.07 Å."}, "primitive_cell_Å": ["2.8340 -2.8341 0.0000", "-2.8340 0.0000 -2.8340", "2.8340 2.8341 0.0000"], "supercell_matrix": [[3, 6, 3], [3, 0, 3], [3, 0, -3]], "nearest_image_Å": 17}, "run_times": ["r²SCAN relaxation in VASP, with core levels and a triplet's single point, 2 runs (215 to 216 atoms): 1,884 to 2,160 s each on 16 vCPUs (AMD EPYC).", "r²SCAN relaxation of the perfect cell in VASP, with core levels (216 atoms): 655 s on 16 vCPUs (AMD EPYC).", "r²SCAN single point in VASP, and its Bader charges in critic2, 3 runs (215 to 216 atoms): 976 to 1,363 s each on 16 vCPUs (AMD EPYC, Intel Xeon).", "r²SCAN single points without a core hole and with each, in VASP, from a semilocal warm-up, 5 runs (215 to 216 atoms): 730 to 1,525 s each on 16 vCPUs (AMD EPYC).", "HSE06 single point without a core hole, in VASP, from a semilocal warm-up, 5 runs (215 to 216 atoms): 1,531 to 3,233 s each on 16 vCPUs (AMD EPYC).", "HSE06 single point with a core hole, in VASP, from a semilocal warm-up, 6 runs (215 to 216 atoms): 1,613 to 3,195 s each on 16 vCPUs (AMD EPYC, Intel Xeon).", "PBEsol single points without a core hole and with each, in VASP, from a semilocal warm-up, 5 runs (215 to 216 atoms): 564 to 1,462 s each on 16 vCPUs (AMD EPYC).", "PBEsol single point without a core hole, in VASP, from a semilocal warm-up (216 atoms): 140 s on 16 vCPUs (Intel Xeon)."]}